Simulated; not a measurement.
{"formula": "Ba2LaV3O11", "space_group": "P2_1/c", "property": "band gap", "method": {"name": "HSE06, without phonons or spin–orbit coupling, but for the values that name the coupling", "program": "dft"}, "notes": ["Coordinates of k are in the reciprocal axes of the conventional cell."], "values": {"band_gap_eV": 5.13, "gap_type": "indirect, but nearly direct", "valence_top_at": "zone-boundary point k = (0.5, 0, 0)", "conduction_bottom_at": "zone-boundary point k = (0, 0.5, 0)", "least_direct_gap_eV": 5.15, "least_direct_gap_at": "zone-boundary point k = (0, 0.5, 0)", "band_gap_with_spin_orbit_eV": 5.13}, "structure": {"cell": {"a": 12.465, "b": 7.796, "c": 11.313, "beta": 103.1}, "sites": [["Ba", "4e", 0.0535, 0.2469, 0.3887], ["Ba", "4e", 0.2624, 0.7269, 0.9403], ["La", "4e", 0.4984, -0.0002, 0.2093], ["V", "4e", 0.1802, 0.0205, 0.1714], ["V", "4e", 0.1833, 0.0199, 0.6702], ["V", "4e", 0.4011, 0.2462, 0.4754], ["O", "4e", 0.1075, 0.5575, 0.7671], ["O", "4e", 0.1113, 0.5608, 0.0389], ["O", "4e", 0.1217, 0.5529, 0.5334], ["O", "4e", 0.126, 0.5553, 0.2792], ["O", "4e", 0.1657, 0.2497, 0.6667], ["O", "4e", 0.282, 0.14, 0.4459], ["O", "4e", 0.3105, 0.5574, 0.7137], ["O", "4e", 0.3142, 0.555, 0.193], ["O", "4e", 0.3834, 0.0365, 0.972], ["O", "4e", 0.4804, 0.2088, 0.3698], ["O", "4e", 0.4817, 0.2082, 0.6199]], "relaxed_in": "r²SCAN", "starting_structure": "a calculated one from the Materials Project"}, "ground_state": {"method": "r²SCAN", "program": "dft", "energy_above_hull_meV_per_atom": 6, "band_gap_eV": 3.93, "magnetic_order": "none"}, "notes_on_the_results": {"notes": ["Spin–orbit coupling doesn't change the gap in r²SCAN on this structure, and so is taken not to change HSE06's."], "on_the_method": {"known_error": "In our tests on 35 oxides of early transition metals to which it gave over 4 eV, HSE06's gap was always wider than the measured one, mostly an edge of absorption, by 1.0 eV on average."}}, "run_times": {"this_property": ["HSE06 single point with band energies (68 atoms, 9 k-points, bands at 8 k-points): 1.9 min on 32 vCPUs (AMD EPYC).", "r²SCAN+SOC single point with band energies (68 atoms, 12 k-points, with a search for the band edges over many further k-points): 3.4 min on 16 vCPUs (Intel Xeon).", "Together these used 1.9 vCPU-hours.", "Of these, the runs added for a study of the band edges with spin–orbit coupling (methods run: r²SCAN+SOC) used 54 vCPU-minutes.", "A calculation may also rest on runs that weren't added for it."]}}